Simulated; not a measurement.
{"formula": "Pb2AcFeO6", "space_group": "R3", "property": "band gap", "method": {"name": "HSE06, without phonons or spin–orbit coupling, but for the values that name the coupling", "program": "dft", "known_error": "In our tests on 44 magnetic insulators of 3d metals, HSE06 missed the measured gap, mostly an edge of absorption, by 0.7 eV on average, and was usually too wide."}, "notes": ["Whether the gap is direct is judged in the zone of the magnetic cell, which is twice as large as the crystal's primitive cell and folds its bands.", "That is with the moments along c, and is only an estimate, since a magnet's band edges may be other states in the two methods.", "The remaining notes are on the crystal's structure and ground state.", "r²SCAN+U can choose the wrong magnetic order, or give one to a crystal that really has none."], "values": {"band_gap_eV": 2.18, "gap_type": "indirect", "least_direct_gap_eV": 2.33, "band_gap_with_spin_orbit_eV": 2.15, "sizes_of_the_largest_moments_within_atomic_spheres_μB": {"Fe": 4.06, "O": 0.11}}, "structure": {"cell": {"a": 5.71, "c": 16.256}, "sites": [["Pb", "3a", 0, 0, 0], ["Pb", "3a", 0, 0, 0.4696], ["Fe", "3a", 0, 0, 0.6893], ["Ac", "3a", 0, 0, 0.2113], ["O", "9b", 0.0385, 0.7364, 0.6056], ["O", "9b", 0.0669, 0.3346, 0.7532]], "relaxed_in": "r²SCAN+U (U = 2.5 eV on Fe)", "starting_structure": "a calculated one from the Alexandria database"}, "ground_state": {"method": "r²SCAN+U", "program": "dft", "energy_above_hull_meV_per_atom": 163, "band_gap_eV": 1.53, "band_gap_with_spin_orbit_eV": 1.5, "magnetic_order": "antiferromagnetic"}, "notes_on_the_results": {"notes": ["The gap with spin–orbit coupling is HSE06's, less the 0.03 eV that the coupling takes from the gap in r²SCAN+U on this structure."]}, "run_times": {"this_property": ["HSE06 single point with band energies (20 atoms, 24 k-points, bands at 5 k-points, spin-polarised): 3.4 min on 32 vCPUs (Intel Xeon)."]}}